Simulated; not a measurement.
{"formula": "Hf3Au2Al", "space_group": "Fd-3m", "property": "optical response and colour of a metal", "method": {"name": "r²SCAN", "program": "dft", "known_error": "In our tests on 21 metals, its reflectance near 633 nm missed the measured one by 4 percentage points in the median, but by 19 to 28 in copper, TiN and AuAl₂, and in an earlier test by 38 in VN."}, "notes": ["The spectrum is that of independent particles, without local fields or spin–orbit coupling. The free electrons' damping isn't calculated, but taken as 0.1 eV. The transitions between bands are smeared by 0.1 eV, and their lifetimes, which would smooth peaks and dips, are left out.", "A reflectance is a flat surface's at normal incidence, and the colour is that of its mirror reflection in daylight. They and ε are means over polarisations. The film is free-standing and has that mean ε, and the sunlight is AM1.5G. The sphere is far smaller than the wavelength, and a value for a range is a mean over photon energy.", "r²SCAN puts the filled d bands of Au too high, so any transitions from them begin too low, in a true metal by some tenths of an eV.", "The lowest plasmon is taken as the first energy at which ε₁ rises through zero with an ε₂ under 2, or under 5 if that zero is sharp. The strongest peak of energy loss can lie far higher. Over 8 eV ε₁ often grazes zero, so the plasmon can be many eV wide, and another zero could have counted. Its energy hasn't been tested against measurement."], "structure": {"origin_choice": 2, "cell": {"a": 12.24}, "sites": [["Hf", "48f", 0.4289, 0.125, 0.125], ["Au", "32e", 0.2135, 0.2135, 0.2135], ["Al", "16c", 0, 0, 0]], "relaxed_in": "r²SCAN", "starting_structure": "a calculated one from the Materials Project"}, "values": {"unscreened_plasma_energy_of_free_electrons_eV": 2.01, "lowest_plasmon_eV": 16.02, "interband_onset_eV": null, "reflectance_percent": {"450 nm": 50, "550 nm": 55, "633 nm": 56, "650 nm": 56}, "permittivity_at_633_nm": {"ε1": -2.3, "ε2": 20}, "interband_ε2": {"0.5 eV": 93, "0.75 eV": 53, "1 eV": 35, "1.25 eV": 31, "1.5 eV": 26, "2 eV": 20, "3 eV": 9.4, "5 eV": 9.6}, "plasmonic_quality_−ε1/ε2_at_633_nm": 0.12, "colour_CIELAB": {"L*": 79, "a*": 1, "b*": 5, "C*": 5}, "sunlight_absorbed_by_an_opaque_piece_percent": 42, "daylight_through_a_10_nm_film_percent": 26, "absorption_of_a_small_sphere_in_water_um2_per_um3": {"400 to 700 nm": 19, "700 to 1350 nm": 5.0}, "mean_interband_ε2_from_800_to_2500_nm": 43}, "ground_state": {"method": "r²SCAN", "program": "dft", "energy_above_hull_meV_per_atom": 95, "magnetic_order": "none"}, "notes_on_the_results": {"notes": ["The mean ε₁ first rises through zero at 0.39 eV, but with an ε₂ of 116 that is too damped to count as a plasmon. The lowest zero that is sharp, or has little loss, is the plasmon at 16.02 eV.", "Up to 8 eV, the mean ε₂ of the transitions between bands has a local peak of 11 at 6.3 eV. It is already over 1 at 0.3 eV, the lowest energy that is looked at, so no onset is given. A clear window, in which it stays under 1 just above the plasmon, is looked for only where the plasmon lies under 5 eV.", "Between 0.5 and 5 eV, a small sphere of it in water absorbs with its most prominent peak at 3.68 eV, where its cross-section for each volume is 39 μm² per μm³ and ε is 1.1 + 7.3i. The sphere's plasmon needs ε₁ near −3.5 and a small ε₂."]}, "run_times": {"this_property": ["r²SCAN single point with independent-particle optics (24 atoms, 5×5×5 k-mesh, 431 bands, k·p interpolation between the k-points): 2.8 min on 4 vCPUs (AMD EPYC)."]}}